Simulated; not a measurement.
{"formula": "Sr2MnGaS5", "space_group": "P1", "property": "band gap and magnetic moments under pressure", "method": {"name": "r²SCAN, from cells of slightly less and more volume with the shape and atoms relaxed, at 0 K", "program": "dft", "known_error": "In our tests of r²SCAN on nine mostly stiff crystals without moments, the gap's dE/d ln V was on average 1.0 eV from the measured one and its dE/dP 7 meV per GPa, though a soft crystal's error per GPa can be many times that, and those tests say nothing of a magnet's slopes."}, "notes": ["The remaining notes are on the crystal's structure and ground state.", "r²SCAN can choose the wrong magnetic order, or give one to a crystal that really has none."], "caution": "Some of these results are doubtful; see the notes after them.", "values": {"gap_slope_with_pressure_meV_per_GPa": -27.0, "gap_slope_with_log_volume_eV": 1.27, "least_direct_gap_slope_with_log_volume_eV": 0.88, "log_moment_slope_with_log_volume": 0.19, "hydrostatic_bulk_modulus_GPa": 47.1}, "structure": {"cell": {"a": 7.772, "b": 8.693, "c": 12.794, "alpha": 86.47, "beta": 74.02, "gamma": 77.09}, "sites": [["Sr", "1a", 0, 0, 0], ["Sr", "1a", 0.0524, 0.4945, 0.1356], ["Sr", "1a", 0.1853, 0.9628, 0.6355], ["Sr", "1a", 0.3855, 0.457, 0.5001], ["Sr", "1a", 0.4998, 0.0001, 0.0002], ["Sr", "1a", 0.5525, 0.4939, 0.1354], ["Sr", "1a", 0.6851, 0.963, 0.6355], ["Sr", "1a", 0.8857, 0.4571, 0.5], ["Mn", "1a", 0.2766, 0.3098, 0.7862], ["Mn", "1a", 0.3173, 0.1473, 0.2862], ["Mn", "1a", 0.7773, 0.3098, 0.7847], ["Mn", "1a", 0.818, 0.1473, 0.2846], ["Ga", "1a", 0.0793, 0.8579, 0.3828], ["Ga", "1a", 0.3944, 0.5993, 0.8828], ["Ga", "1a", 0.5797, 0.8578, 0.3828], ["Ga", "1a", 0.894, 0.5992, 0.8828], ["S", "1a", 0.0489, 0.7228, 0.5369], ["S", "1a", 0.1014, 0.3091, 0.6606], ["S", "1a", 0.1416, 0.148, 0.1606], ["S", "1a", 0.1913, 0.6098, 0.7763], ["S", "1a", 0.2332, 0.4205, 0.3119], ["S", "1a", 0.2962, 0.7345, 0.0369], ["S", "1a", 0.329, 0.0366, 0.8119], ["S", "1a", 0.3818, 0.8474, 0.2763], ["S", "1a", 0.3891, 0.3469, 0.9393], ["S", "1a", 0.4482, 0.1102, 0.4393], ["S", "1a", 0.5491, 0.7225, 0.5368], ["S", "1a", 0.6012, 0.3096, 0.6614], ["S", "1a", 0.6418, 0.1474, 0.1614], ["S", "1a", 0.6913, 0.6104, 0.776], ["S", "1a", 0.7331, 0.4203, 0.3117], ["S", "1a", 0.796, 0.7344, 0.0369], ["S", "1a", 0.829, 0.0368, 0.8117], ["S", "1a", 0.8822, 0.8466, 0.2761], ["S", "1a", 0.8885, 0.3465, 0.9387], ["S", "1a", 0.9474, 0.1106, 0.4387]], "relaxed_in": "r²SCAN", "starting_structure": "a calculated one from the Alexandria database"}, "ground_state": {"method": "r²SCAN", "program": "dft", "energy_above_hull_meV_per_atom": 53, "band_gap_eV": 0.68, "magnetic_order": "antiferromagnetic"}, "notes_on_the_results": {"notes": ["With 2% less and more volume (steps of 0.02 in ln V), and the shape and atoms relaxed, in the same magnetic order, the pressure changes by +0.99 and −0.90 GPa, which is a bulk modulus of 47.1 GPa. Each 1% of volume changes a by 0.29%, b by 0.31% and c by 0.39%, and the angles too.", "The r²SCAN gap changes by −26 meV when squeezed and by +25 meV when stretched, so dE/d ln V is 1.27 eV and dE/dP is −27.0 meV per GPa.", "The least direct gap changes by −18 meV when squeezed and by +17 meV when stretched, so its dE/d ln V is 0.88 eV and its dE/dP is −18.6 meV per GPa.", "The integral of the spin density's size, which is 0.50 μB per atom, changes by −0.38% when squeezed and by +0.37% when stretched, so d ln m/d ln V is 0.19.", "A slope of under 1 eV in the volume is within the method's error, so even its sign is unsure.", "The remaining notes are on the crystal's structure and ground state.", "The crystal's structure is within 0.1 Å of space group Cc.", "The crystal's relaxation began in space group Cmc2_1 with 18 atoms in the primitive cell, and didn't keep that symmetry.", "Against the structure on which the magnetic orders were first compared, the lowest one's relaxation strains the crystal by up to 2.1% and shifts atoms by up to 0.35 Å.", "Without a U, the gap in r²SCAN of a compound with moments on an open d shell can be several times too narrow."]}, "run_times": {"this_property": ["r²SCAN relaxation in a fixed cell, 9 runs (72 atoms, 30 k-points, spin-polarised): from 5.7 min (3 steps) to 15 min (7 steps) on 16 vCPUs (AMD EPYC), summing to 96 min.", "r²SCAN single point with band energies, 3 runs (72 atoms, 30 k-points, bands at 41 k-points, spin-polarised): 4.7 to 5.7 min each on 16 vCPUs (AMD EPYC), summing to 16 min.", "Together these used 30 vCPU-hours."]}}